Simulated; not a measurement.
{"molecule": "WO2S", "what": "How dioxosulfidotungsten ionises, takes up an electron and breaks into ions, in the gas", "formula": "O2SW", "about": "Each species is calculated as one molecule in vacuum, in its lowest form found. Molecules are chosen to fill series, and some have never been made.", "series": ["The ions of WOₙS, in the gas", "The ions of WO₃₋ₙSₙ, in the gas", "Ions by the loss of O from WO₃₋ₙSₙ, in the gas", "Ions by the loss of S from WOₙS, in the gas", "Ions by the loss of S from WO₃₋ₙSₙ, in the gas"], "method": {"program": "PySCF 2.15.1, with density fitting. Our own code converges most of its orbitals, by direct minimisation, moves the atoms, and does some of its sums in a faster order.", "structures": "Relaxed in ωB97X-D3(BJ) and def2-TZVP (def2-SVP on C and H past 12 atoms), with core potentials beyond Kr, and with diffuse s and p functions for an anion. Differences of its forces gave the harmonic vibrations. Hirshfeld's charges and spins rest on spherical, spin-restricted Hartree–Fock atoms in their ground configurations, with fractional fillings.", "search": "A neutral's shapes, conformers and spins were searched with the learned potential OrbMol-v2, and then with DFT. Each ion was relaxed in its likely spins, first in def2-SVP, from the neutral's structure, from forms that the potential proposed and, with up to 8 atoms, from stretched and bent ones. It's the lowest form that any start reached, even if its bonds changed. Other isomers weren't searched for, and may lie lower.", "energies": "Differences of single points on those structures, with all electrons and scalar relativity (X2C), in x2c-TZVPPall with diffuse s, p and d functions (on H, x2c-TZVPall with a diffuse s). Each electronic state is the lowest found in ωB97X-D3(BJ), and the other methods start from it. Open shells are unrestricted, and so is a singlet where that was found to lower it. The main method is ωB97M-V, whose VV10 term is added after convergence, and B2GP-PLYP is a double hybrid. Each species has the spin that is lowest in ωB97M-V, unless all three other functionals put another lower. PBE0, and r²SCAN more so, tend to spread a hole or an extra electron too widely, which makes such ions too stable. An anion counts only if it holds its electron, in ωB97M-V and at its own structure, since the energy of one that doesn't depends on the basis.", "CCSD(T)": "On BHandHLYP's determinant of the same state, in x2c-QZVPPall with diffuse s to f functions (on H, x2c-TZVPPall with diffuse s and p). The empty orbitals are cut to the natural ones with fillings over about 10⁻⁴, and MP2 adds the rest. The valence is correlated, with the outer core of groups 1 to 12 and the filled d shell of groups 13 and 14. It isn't extrapolated to a complete basis.", "shared_terms": "Every method's value includes the same spin–orbit shift, from two-component X2C with Boettger's screening, in a split-valence basis, with 30% exact and 70% non-collinear Slater exchange, whose spin part is scaled where a transition metal's spin would otherwise change. In tests that scaling itself lowered a state by up to 0.14 eV (2% of an ionisation energy), and which states had it isn't recorded. The shift can also miss much of a degenerate level's lowering, which matters most in small radicals of heavy metals. Adiabatic values and thresholds are for 0 K, with the same unscaled zero-point energies. Vertical ones have none. An affinity is positive where the anion lies below the neutral.", "neutrals_whose_search_was_refined_in_PBE0-D3(BJ)_in_dft": ["WO2"]}, "checks_against_measurements": ["On 24 measured vertical ionisation energies of transition metals' compounds (d⁰ and d¹⁰ halides and oxides, metallocenes and two carbonyls), ωB97M-V is off by a mean of 0.22 eV (2.3%), which passes the limit of 5% that was set beforehand, as do its trends. It had no case like this one, so this counts as unchecked.", "On 23 measured adiabatic ionisation energies of transition metals' compounds (small oxides, carbonyls, Cp compounds and three monofluorides), ωB97M-V is off by a mean of 0.22 eV (2.9%), which passes the limit of 5% that was set beforehand, as do its trends. It had no case like this one, so this counts as unchecked.", "On 36 measured adiabatic electron affinities of transition metals' compounds (mostly oxides and carbonyls, with only two halides), ωB97M-V is off by a mean of 0.20 eV (9.8%), which passes the limit of 12% that was set beforehand, as do its trends. It had no case like this one, so this counts as unchecked.", "On 14 measured vertical detachment energies (two thirds of them of metal halides' closed-shell anions), ωB97M-V is off by a mean of 0.13 eV (2.7%), but that is too few to judge. It gave no value for 1 more. Its mean signed error is -2.0%, and its largest is 0.22 eV. Its differences between related molecules are 17% off, and 5 of the 5 that are clearly not zero have the right sign. The other methods' mean errors are PBE0-D3(BJ) 11.1% on 14, r²SCAN-D4 15.0% on 14, B2GP-PLYP-D3(BJ) 5.4% on 14, CCSD(T) 1.2% on 14.", "On 16 measured thresholds of dissociative ionisation (of halomethanes, three hydrides and three carbonyls), ωB97M-V is off by a mean of 0.25 eV (2.1%), which passes the limit of 3% that was set beforehand, as do its trends. It had no case like this one, so this counts as unchecked.", "Vertical affinities and the other thresholds have no check of their own."], "check_of_the_search": "120 of these molecules, of up to 25 atoms, were drawn at random and calculated again from other starts, with twice the search. Of 63 main-group ones, 59 kept their ionisation energies and adiabatic affinity within 0.05 eV (about 0.5% of an ionisation energy), and in 1 a value changed by over 0.2 eV or only one search found the ion. Of 57 with a transition metal, 54 kept their ionisation energies and adiabatic affinity within 0.05 eV (about 0.5% of an ionisation energy), and in none a value changed by over 0.2 eV or only one search found the ion.", "check_in_a_second_code": "Psi4 1.11 repeated ωB97M-V's single points for 56 small molecules drawn at random, from its own first guess and with no search for the electronic state. Of 99 adiabatic ionisation energies and affinities, 88 agree within 0.02 eV (about 0.2% of an ionisation energy, or 1% of an affinity), and 9 differ by over 0.1 eV. In 8 of those Psi4's total energies are the higher, as they would be if it stopped in a higher state. The median difference is 0.3 meV. ", "doubts": ["Some of these results are doubtful; see the notes after them."], "ionisation": {"vertical_ionisation_energy": {"eV": {"ωB97M-V": 9.86, "PBE0-D3(BJ)": 9.83, "r²SCAN-D4": 9.77, "B2GP-PLYP-D3(BJ)": 9.88, "CCSD(T)": 9.85}, "agreement": "They agree on its sign, and span 0.11 eV (1% of ωB97M-V's).", "of_which_eV": {"spin–orbit": 0.01}}, "adiabatic_ionisation_energy": {"eV": {"ωB97M-V": 9.59, "PBE0-D3(BJ)": 9.55, "r²SCAN-D4": 9.52, "B2GP-PLYP-D3(BJ)": 9.55, "CCSD(T)": 9.61}, "agreement": "They agree on its sign, and span 0.09 eV (1% of ωB97M-V's).", "of_which_eV": {"zero-point": 0.0, "spin–orbit": 0.0}}, "the_ion's_relaxation_from_the_neutral's_structure_in_ωB97M-V_eV": -0.27, "the_orbital_that_is_emptied_in_ωB97M-V": {"percent_on": {"S 3p": 81, "O 2p": 14}, "rms_radius_Å": 1.6, "without_that_electron_it_is_a": "doublet"}}, "attachment": {"vertical_electron_affinity": {"eV": {"ωB97M-V": 3.44, "PBE0-D3(BJ)": 3.36, "r²SCAN-D4": 3.33, "B2GP-PLYP-D3(BJ)": 3.14, "CCSD(T)": 3.25}, "agreement": "They agree on its sign, and span 0.30 eV (9% of ωB97M-V's).", "of_which_eV": {"spin–orbit": 0.01}}, "adiabatic_electron_affinity": {"eV": {"ωB97M-V": 3.75, "PBE0-D3(BJ)": 3.59, "r²SCAN-D4": 3.54, "B2GP-PLYP-D3(BJ)": 3.39, "CCSD(T)": 3.56}, "agreement": "They agree on its sign, and span 0.36 eV (10% of ωB97M-V's).", "of_which_eV": {"zero-point": 0.02, "spin–orbit": -0.04}}, "anion's_vertical_detachment_energy": {"eV": {"ωB97M-V": 4.21, "PBE0-D3(BJ)": 4.17, "r²SCAN-D4": 4.14, "B2GP-PLYP-D3(BJ)": 3.94, "CCSD(T)": 4.05}, "agreement": "They agree on its sign, and span 0.27 eV (6% of ωB97M-V's).", "of_which_eV": {"spin–orbit": -0.01}}, "the_ion's_relaxation_from_the_neutral's_structure_in_ωB97M-V_eV": -0.33, "the_extra_electron's_orbital_in_the_relaxed_anion_in_ωB97M-V": {"percent_on": {"W 5d": 60, "W 6s": 28, "O 2p": 8}, "rms_radius_Å": 1.5, "without_that_electron_it_is_a": "singlet"}}, "breaking": {"a_threshold_is": "The least energy that an electron has to bring, for two parts at rest in their lowest forms. An ion can appear later than that, since no barrier or rate of breaking is calculated, and attachment happens only at the molecule's resonances, which aren't calculated either. A negative threshold means that the step gives out energy. To break a bond into neutrals or an ion pair, an electron usually has to excite the molecule first, which can take several eV more than the energy given. Only the breaks that are listed were calculated, and another, such as one within a ligand or the loss of H2 or HX, may need less.", "breaks": [{"parts": [{"species": "WOS", "name": "oxosulfidotungsten", "spins": {"WOS": "singlet", "WOS⁺": "doublet", "WOS⁻": "quartet"}, "in_ωB97M-V_eV": {"adiabatic ionisation energy": 8.39, "adiabatic electron affinity": 2.36}}, {"species": "O", "name": "oxygen atom", "spins": {"O": "triplet", "O⁺": "quartet", "O⁻": "doublet"}, "in_ωB97M-V_eV": {"adiabatic ionisation energy": 13.79, "adiabatic electron affinity": 1.47}}], "thresholds": [{"bond dissociation energy at 0 K": "WO2S → WOS + O", "eV": {"ωB97M-V": 6.24, "PBE0-D3(BJ)": 6.3, "r²SCAN-D4": 6.56, "B2GP-PLYP-D3(BJ)": 6.6, "CCSD(T)": 6.42}, "agreement": "They agree on its sign, and span 0.36 eV (6% of ωB97M-V's).", "of_which_eV": {"zero-point": -0.09, "spin–orbit": -0.01}}, {"dissociative ionisation": "e⁻ + WO2S → WOS⁺ + O + 2 e⁻", "eV": {"ωB97M-V": 14.63, "PBE0-D3(BJ)": 14.59, "r²SCAN-D4": 14.87, "B2GP-PLYP-D3(BJ)": 14.92, "CCSD(T)": 14.64}, "agreement": "They agree on its sign, and span 0.33 eV (2% of ωB97M-V's).", "of_which_eV": {"zero-point": -0.09, "spin–orbit": 0.05}, "dissociation_energy_of_WO2S⁺_into_these_in_ωB97M-V_eV": 5.04}, {"dissociative ionisation": "e⁻ + WO2S → WOS + O⁺ + 2 e⁻", "eV": {"ωB97M-V": 20.03, "PBE0-D3(BJ)": 20.13, "r²SCAN-D4": 20.25, "B2GP-PLYP-D3(BJ)": 20.24, "CCSD(T)": 19.92}, "agreement": "They agree on its sign, and span 0.33 eV (2% of ωB97M-V's).", "of_which_eV": {"zero-point": -0.09, "spin–orbit": -0.01}, "dissociation_energy_of_WO2S⁺_into_these_in_ωB97M-V_eV": 10.44}, {"dissociative attachment": "e⁻ + WO2S → WOS⁻ + O", "eV": {"ωB97M-V": 3.89, "PBE0-D3(BJ)": 3.97, "r²SCAN-D4": 4.36, "B2GP-PLYP-D3(BJ)": 4.53, "CCSD(T)": 4.17}, "agreement": "They agree on its sign, and span 0.64 eV (16% of ωB97M-V's).", "of_which_eV": {"zero-point": -0.11, "spin–orbit": 0.05}, "dissociation_energy_of_WO2S⁻_into_these_in_ωB97M-V_eV": 7.64}, {"dissociative attachment": "e⁻ + WO2S → WOS + O⁻", "eV": {"ωB97M-V": 4.78, "PBE0-D3(BJ)": 4.93, "r²SCAN-D4": 5.07, "B2GP-PLYP-D3(BJ)": 5.22, "CCSD(T)": 5.03}, "agreement": "They agree on its sign, and span 0.44 eV (9% of ωB97M-V's).", "of_which_eV": {"zero-point": -0.09, "spin–orbit": -0.01}, "dissociation_energy_of_WO2S⁻_into_these_in_ωB97M-V_eV": 8.52}, {"ion pair": "e⁻ + WO2S → WOS⁺ + O⁻ + e⁻", "eV": {"ωB97M-V": 13.16, "PBE0-D3(BJ)": 13.23, "r²SCAN-D4": 13.39, "B2GP-PLYP-D3(BJ)": 13.54, "CCSD(T)": 13.25}, "agreement": "They agree on its sign, and span 0.38 eV (3% of ωB97M-V's).", "of_which_eV": {"zero-point": -0.09, "spin–orbit": 0.05}}]}, {"parts": [{"species": "WO2", "name": "tungsten dioxide", "spins": {"WO2": "singlet", "WO2⁺": "doublet", "WO2⁻": "doublet"}, "in_ωB97M-V_eV": {"adiabatic ionisation energy": 8.83, "adiabatic electron affinity": 2.18}}, {"species": "S", "name": "sulfur atom", "spins": {"S": "triplet", "S⁺": "quartet", "S⁻": "doublet"}, "in_ωB97M-V_eV": {"adiabatic ionisation energy": 10.38, "adiabatic electron affinity": 2.13}}], "thresholds": [{"bond dissociation energy at 0 K": "WO2S → WO2 + S", "eV": {"ωB97M-V": 4.31, "PBE0-D3(BJ)": 4.5, "r²SCAN-D4": 4.64, "B2GP-PLYP-D3(BJ)": 4.65, "CCSD(T)": 4.4}, "agreement": "They agree on its sign, and span 0.34 eV (8% of ωB97M-V's).", "of_which_eV": {"zero-point": -0.06, "spin–orbit": 0.01}}, {"dissociative ionisation": "e⁻ + WO2S → WO2⁺ + S + 2 e⁻", "eV": {"ωB97M-V": 13.14, "PBE0-D3(BJ)": 13.21, "r²SCAN-D4": 13.33, "B2GP-PLYP-D3(BJ)": 13.24, "CCSD(T)": 13.08}, "agreement": "They agree on its sign, and span 0.25 eV (2% of ωB97M-V's).", "of_which_eV": {"zero-point": -0.05, "spin–orbit": 0.02}, "dissociation_energy_of_WO2S⁺_into_these_in_ωB97M-V_eV": 3.54}, {"dissociative ionisation": "e⁻ + WO2S → WO2 + S⁺ + 2 e⁻", "eV": {"ωB97M-V": 14.69, "PBE0-D3(BJ)": 14.9, "r²SCAN-D4": 15.01, "B2GP-PLYP-D3(BJ)": 14.91, "CCSD(T)": 14.64}, "agreement": "They agree on its sign, and span 0.37 eV (3% of ωB97M-V's).", "of_which_eV": {"zero-point": -0.06, "spin–orbit": 0.01}, "dissociation_energy_of_WO2S⁺_into_these_in_ωB97M-V_eV": 5.1}, {"dissociative attachment": "e⁻ + WO2S → WO2⁻ + S", "eV": {"ωB97M-V": 2.13, "PBE0-D3(BJ)": 2.4, "r²SCAN-D4": 2.54, "B2GP-PLYP-D3(BJ)": 2.69, "CCSD(T)": 2.33}, "agreement": "They agree on its sign, and span 0.56 eV (26% of ωB97M-V's).", "of_which_eV": {"zero-point": -0.08, "spin–orbit": -0.2}, "dissociation_energy_of_WO2S⁻_into_these_in_ωB97M-V_eV": 5.88}, {"dissociative attachment": "e⁻ + WO2S → WO2 + S⁻", "eV": {"ωB97M-V": 2.18, "PBE0-D3(BJ)": 2.43, "r²SCAN-D4": 2.51, "B2GP-PLYP-D3(BJ)": 2.65, "CCSD(T)": 2.37}, "agreement": "They agree on its sign, and span 0.47 eV (22% of ωB97M-V's).", "of_which_eV": {"zero-point": -0.06, "spin–orbit": -0.01}, "dissociation_energy_of_WO2S⁻_into_these_in_ωB97M-V_eV": 5.93}, {"ion pair": "e⁻ + WO2S → WO2⁺ + S⁻ + e⁻", "eV": {"ωB97M-V": 11.01, "PBE0-D3(BJ)": 11.14, "r²SCAN-D4": 11.2, "B2GP-PLYP-D3(BJ)": 11.23, "CCSD(T)": 11.05}, "agreement": "They agree on its sign, and span 0.22 eV (2% of ωB97M-V's).", "of_which_eV": {"zero-point": -0.05, "spin–orbit": 0.0}}]}], "notes": ["In ωB97M-V the lowest dissociative ionisation here is e⁻ + WO2S → WO2⁺ + S + 2 e⁻, at 13.14 eV. It's the lowest in the other methods too.", "In ωB97M-V the lowest dissociative attachment here is e⁻ + WO2S → WO2⁻ + S, at 2.13 eV. Another is lower in r²SCAN-D4 and B2GP-PLYP-D3(BJ)."]}, "structures": [{"species": "WO2S", "spin": "singlet", "starts_relaxed": {"by the learned potential": 16, "by DFT": 5}, "in_ωB97X-D3(BJ)": {"parts": [{"part": "W", "count": 1, "Hirshfeld_charge_e": 0.88}, {"part": "O", "count": 2, "distances_Å": {"W–O": 1.704}, "Hirshfeld_charge_e": -0.32}, {"part": "S", "count": 1, "distances_Å": {"W–S": 2.14}, "Hirshfeld_charge_e": -0.23}], "angles_degrees": {"O–W–O": [109], "O–W–S": [110]}, "zero_point_energy_eV": 0.212, "harmonic_wavenumbers_cm⁻¹": "220 251 339 562 995 1053", "atoms_Å": "W 0.000 0.000 0.000; O 1.685 0.214 -0.136; O -0.621 -0.424 -1.529; S -0.904 1.823 0.662"}}, {"species": "WO2S⁺", "spin": "doublet", "⟨S²⟩_in_ωB97M-V": 0.76, "starts_relaxed": {"by the learned potential": 20, "by DFT": 8}, "in_ωB97X-D3(BJ)": {"parts": [{"part": "W", "count": 1, "Hirshfeld_charge_e": 1.15, "Hirshfeld_spin": -0.03}, {"part": "O", "count": 2, "distances_Å": {"W–O": 1.673}, "Hirshfeld_charge_e": -0.19, "Hirshfeld_spin": 0.06}, {"part": "S", "count": 1, "distances_Å": {"W–S": 2.243}, "Hirshfeld_charge_e": 0.23, "Hirshfeld_spin": 0.9}], "angles_degrees": {"O–W–O": [107], "O–W–S": [103]}, "zero_point_energy_eV": 0.21, "harmonic_wavenumbers_cm⁻¹": "181 214 355 464 1054 1114", "atoms_Å": "W 0.000 0.000 0.000; O 1.612 0.061 -0.444; O -0.494 1.576 0.269; S -1.045 -0.552 -1.906"}}, {"species": "WO2S⁻", "spin": "doublet", "⟨S²⟩_in_ωB97M-V": 0.76, "starts_relaxed": {"by the learned potential": 20, "by DFT": 8}, "in_ωB97X-D3(BJ)": {"parts": [{"part": "W", "count": 1, "Hirshfeld_charge_e": 0.44, "Hirshfeld_spin": 1.01}, {"part": "O", "count": 2, "distances_Å": {"W–O": 1.737}, "Hirshfeld_charge_e": -0.46, "Hirshfeld_spin": 0.0}, {"part": "S", "count": 1, "distances_Å": {"W–S": 2.201}, "Hirshfeld_charge_e": -0.52, "Hirshfeld_spin": -0.02}], "angles_degrees": {"O–W–O": [116], "O–W–S": [120]}, "zero_point_energy_eV": 0.187, "harmonic_wavenumbers_cm⁻¹": "67 203 304 517 938 988", "atoms_Å": "W 0.000 0.000 0.000; O 1.722 -0.162 0.163; O -0.716 -0.764 -1.386; S -1.056 1.637 1.026"}}], "notes_on_the_results": {"doubts": ["CCSD(T) is unsure, since its triples move it by 0.76 eV for e⁻ + WO2S → WOS⁻ + O.", "The methods disagree on the spin of WOS: the triplet is lower in PBE0-D3(BJ), by up to 0.05 eV. The relaxed WOS is taken as the singlet in every method.", "In ωB97M-V, WOS is a mixture of spins (⟨S²⟩ is 0.66, against 0.00 for a pure singlet), and no energy is corrected for that.", "In the reference determinant of B2GP-PLYP-D3(BJ), WOS⁺ is a mixture of spins (⟨S²⟩ is 1.03, against 0.75 for a pure doublet), which makes B2GP-PLYP-D3(BJ) less sure.", "In ωB97M-V, WO2 is a mixture of spins (⟨S²⟩ is 0.44, against 0.00 for a pure singlet), and no energy is corrected for that.", "In the reference determinant of CCSD(T), WO2⁻ is a mixture of spins (⟨S²⟩ is 1.09, against 0.75 for a pure doublet), which makes CCSD(T) and B2GP-PLYP-D3(BJ) less sure."]}, "run_times": ["search over shapes, conformers and spins, with the learned potential OrbMol-v2, 2 runs (3 to 4 atoms): 13 to 15 s each on 4 vCPUs (AMD EPYC).", "ωB97X-D3(BJ) relaxations of a neutral species, with its vibrations, and its single points in four functionals and with spin–orbit coupling, and its ions at that structure, its Hartree–Fock orbitals and its dipole in small fields, in PySCF, 5 runs (1 to 4 atoms): 23 to 795 s each on 4 vCPUs (AMD EPYC).", "CCSD(T) in a quadruple-zeta basis, in PySCF, 12 runs (3 to 4 atoms): 105 to 689 s each on 8 vCPUs (AMD EPYC, Intel Xeon).", "search over the ions' shapes, conformers and spins, with the learned potential OrbMol-v2, 3 runs (3 to 4 atoms): 17 to 32 s each on 4 vCPUs (AMD EPYC).", "ωB97X-D3(BJ) relaxations of a cation, with its vibrations, and its single points in four functionals and with spin–orbit coupling, in PySCF, 5 runs (1 to 4 atoms): 7 to 536 s each on 4 vCPUs (AMD EPYC).", "ωB97X-D3(BJ) relaxations of an anion, with its vibrations, and its single points in four functionals and with spin–orbit coupling, in PySCF, 5 runs (1 to 4 atoms): 10 to 853 s each on 4 vCPUs (AMD EPYC).", "CCSD(T) in a quadruple-zeta basis, in PySCF, 6 runs (1 atoms): 5 to 10 s each on 4 vCPUs (AMD EPYC)."]}